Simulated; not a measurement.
{"formula": "CaSiO3", "space_group": "C2/c", "property": "point defect", "of": {"defect": "O vacancy", "site": ["O", "8f", 0.2293, 0.3989, 0.3876]}, "method": {"name": "HSE06 supercell at one k-point, with the atoms held where r²SCAN left them after a search in PBEsol, and corrected for its size", "program": "VASP 6.6.1, with our DFT code for the band gap and the permittivities, and pydefect 0.10.1 for the correction", "known_error": "Seven anion vacancies' levels were 0.5 eV from measured ones on average."}, "notes": ["Only the nearest neighbours are listed, so longer bonds may be left out.", "The remaining notes are on the crystal's structure and ground state.", "A real form can lie above another if it is made at high pressure or temperature. DFT can also misrank two forms, as r²SCAN puts rutile above anatase, and hcp Co above bcc.", "The gap in r²SCAN is typically 20 to 30% too narrow, by our tests."], "caution": "Some of these results are doubtful; see the notes after them.", "values": {"host_band_gap_eV": 6.54, "stable_charges": [2, 1, 0], "further_charges_may_be_stable": true, "transition_levels": [{"charges": "+2/+1", "above_valence_band_eV": 2.62, "below_conduction_band_eV": 3.92}, {"charges": "+1/0", "above_valence_band_eV": 3.03, "below_conduction_band_eV": 3.51}]}, "structure": {"cell": {"a": 11.806, "b": 6.846, "c": 10.513, "beta": 111.26}, "sites": [["Ca", "4c", 0.25, 0.25, 0], ["Ca", "8f", 0.0869, 0.2407, 0.499], ["Si", "4e", 0, 0.8407, 0.25], ["Si", "8f", 0.1281, 0.4528, 0.2447], ["O", "4e", 0, 0.3581, 0.25], ["O", "8f", 0.0499, 0.0558, 0.8948], ["O", "8f", 0.1116, 0.3061, 0.7477], ["O", "8f", 0.1277, 0.4043, 0.096], ["O", "8f", 0.2293, 0.3989, 0.3876]], "relaxed_in": "r²SCAN", "starting_structure": "a measured one from the Crystallography Open Database"}, "ground_state": {"method": "r²SCAN", "program": "our DFT code", "energy_above_hull_meV_per_atom": 17, "magnetic_order": "none"}, "notes_on_the_results": {"notes": ["Charges from +2 to 0 were calculated, in a supercell of 90 atoms whose images lie 10.5 Å apart. There, at one mean-value k-point, away from Γ, VASP relaxed about 14 defect structures with PBEsol, and then, with r²SCAN, the best at each charge that the defect held. A relaxation stops, often at its first step in the second functional, once it is predicted to gain under 4 meV more in the first or 8 meV in the second, and that gain is counted. One that runs out of steps may have up to 50 meV left. The size correction (after Kumagai and Oba) uses a static permittivity of 7.6 to 10.4 by axis. Of three sites it is on the one that is lowest at a charge of +2, by 0.01 and 0.81 eV in PBEsol. Its other charges were started only there, and on another site its levels may differ. Of the five sites that O has, only three were calculated.", "VASP then ran HSE06 on three of the defect's structures and on the perfect cell, with the atoms held. Those are the states that were stable in r²SCAN or might become so, and the hybrid hasn't tested any other charge. The valence-band top is the perfect cell's highest level, moved by r²SCAN's step from its k-point to the true top, and the gap of 6.5 eV is HSE06's by our DFT code.", "As the Fermi level rises through the gap, the defect's charge goes from +2 to +1, then 0. (+2/+1) lies 2.62 eV above the valence-band top and 3.92 eV below the conduction-band bottom. (+1/0) lies 3.03 eV above the valence-band top and 3.51 eV below the conduction-band bottom. No negative state was found to be stable in the gap.", "Counting from the valence-band top, the study from r²SCAN's energies, in the same gap, has (+2/+1) at 2.42 eV; (+1/0) at 3.05 eV.", "At a charge of +2, one O atom nearby moves 1.8 Å, to lie between two empty sites, and then has 3 Si at 1.75 to 1.83 Å, while one other O atom moves 1.8 Å towards the site. At a charge of +1, with one unpaired electron and 52% of the atoms' spin on one Si, its nearest Si (at first 1.59 Å away) moves about 0.05 Å outwards. At a charge of 0, its nearest Si (at first 1.59 Å away) moves about 0.2 Å inwards.", "Where this defect's charge is +2, an atom has left its site, or a carrier lies some way off, so the defect has no clear centre. The size correction's point charge is then put at whichever of several places, among the defect's parts, makes the correction largest. One point charge describes so extended a defect only roughly, so that energy and its levels are less sure.", "No run was made at a negative charge, since the search stops where PBEsol shows no level of the defect's own for more electrons, so such a state isn't ruled out.", "HSE06 often makes so wide a gap too narrow, by a few tenths of an eV or, in the widest, by over 2 eV, so levels may lie further from one edge or both than is given, and one just inside the true gap may be missed.", "At +2 the search also started with the cation that has lost its O bonded to another anion nearby. The sites were compared without such starts, which only the reported one had. Where that left a charge with several likely forms, r²SCAN relaxed each, and chose among them. A lower form that none of the starts leads to isn't ruled out.", "The remaining notes are on the crystal's structure and ground state.", "The crystal lies 17 meV per atom above another structure of this formula, a measured one (COD 9005777) in space group P-1."]}, "run_times": {"this_property": ["Our DFT code, r²SCAN single point (30 atoms, 24 k-points): 11 s on 4 vCPUs (AMD EPYC).", "Our DFT code, HSE06 single point with band energies (30 atoms, 15 k-points, bands at 1 k-point): 64 s on 16 vCPUs (AMD EPYC).", "Our DFT code, r²SCAN single point with band energies (30 atoms, 63 k-points, bands at 4 k-points): 11 s on 16 vCPUs (AMD EPYC).", "Our DFT code, r²SCAN DFPT Γ-point phonons, permittivity and Born charges with their ground state (30 atoms, 24 k-points, further k-points of its own for the field's response): 6 s on one H100 GPU.", "pydefect, finite-size charge corrections, 17 runs: 2 to 4 s each on 4 vCPUs, summing to 42 s.", "Its runs, timed or not, include those on the perfect crystal, and the semilocal search for the defect's structures."]}}